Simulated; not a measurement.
{"formula": "Li2Tl2IrO6", "space_group": "C2/m", "property": "magnetic ground state among collinear orders", "method": {"name": "r²SCAN", "program": "The DFT code, and the DFT code for spin–orbit coupling, in r²SCAN's locally collinear form", "known_error": "On oxides and halides that come out as metals without a U in our tests, it told rightly whether a magnet has a net moment or is an antiferromagnet in 25 of 44, and gave moments to 32 of 38 that have no magnetic order. Its competing phases and elements may have used any of our builds. Put on one zero, their energies agreed within 0.13 meV per atom in nine of ten, but about one magnetic run in fifty ended in another state."}, "notes": ["The moments are spins alone, and a site's is that within a sphere whose radius is about 0.4 of its atom's shortest bond. That holds only a third to three quarters of a 4d or 5d ion's spin.", "A label such as O1 counts that element's sites, in the structure's order.", "The values with spin–orbit coupling rest on a further run, with no atom moved and the spins started along c. All the others leave it out.", "Without a U, r²SCAN can turn an insulating oxide or halide with moments into a metal.", "The magnetic orders were compared without spin–orbit coupling, which is strong on Ir, and can change which is lowest.", "r²SCAN can give a metal moments that are too large, or that the real one lacks, and can choose the wrong order."], "caution": "Some of these results are doubtful; see the notes after them.", "values": {"magnetic_order": "ferromagnetic", "kind_of_order_is_decided_in_this_method": false, "net_moment_μB_per_formula_unit": 1.0, "magnetisation_T": 0.082, "site_moments_μB": {"Ir": 0.5, "O1": 0.05, "O2": 0.05}, "spin_polarisation_at_fermi_level_percent": -100, "whole_band_gap_of_the_insulating_spin_eV": 0.92, "with_spin_orbit": {"sizes_of_spin_moments_μB": {"Ir": 0.43}, "net_spin_moment_μB_per_formula_unit": 0.84}, "without_it_on_the_same_k_points": {"sizes_of_spin_moments_μB": {"Ir": 0.5}, "net_spin_moment_μB_per_formula_unit": 1.0}, "list_of_orders": [{"order": "parallel spins", "energy_meV_per_magnetic_atom": 0}, {"order": "spins opposed in all of the Ir–Ir pairs at 5.07 Å, none at 5.80 Å and all at 6.67 Å", "energy_meV_per_magnetic_atom": 0.0}, {"order": "spins opposed in all of the Ir–Ir pairs at 5.07 Å, 1/3 at 5.80 Å and half at 6.67 Å", "energy_meV_per_magnetic_atom": 46}, {"order": "spins opposed in all of the Ir–Ir pairs at 5.07 Å, 2/3 at 5.80 Å and none at 6.67 Å (0.3 μB on Ir)", "energy_meV_per_magnetic_atom": 50}]}, "structure": {"cell": {"a": 5.807, "b": 10.039, "c": 5.071, "beta": 104.67}, "sites": [["Li", "4g", 0, 0.1241, 0], ["Tl", "4h", 0, 0.3363, 0.5], ["Ir", "2c", 0, 0, 0.5], ["O", "4i", 0.2271, 0, 0.2725], ["O", "8j", 0.1856, 0.1445, 0.7187]], "relaxed_in": "r²SCAN", "starting_structure": "a calculated one from the Alexandria database"}, "ground_state": {"method": "r²SCAN", "program": "The DFT code, and the DFT code for spin–orbit coupling, in r²SCAN's locally collinear form", "energy_above_hull_meV_per_atom": 66}, "notes_on_the_results": {"notes": ["By their coarse meshes of k-points, the list's energies can be several meV off.", "The polarisation is averaged over about 0.1 eV, and is negative since it favours the minority spin.", "The magnetic order is undecided, since the lowest states are too close to rank with confidence. One of them has opposed spins and no net moment, and the values are for another.", "This is the lowest state found from eight collinear starts. The list's distances and energies, per Ir, are from rougher runs with fewer k-points, on the structure relaxed from parallel spins. With the full k-points, and relaxed only where that promised a gain, the best other state lies 0.2 meV per Ir higher. The list leaves out further states, from +51 up.", "The ground state's Fermi level lies about 0.3 eV below a gap of about 0.3 eV, with 1 hole between them for every 11 atoms. It is a half-metal, with its gap in the majority spin.", "With spin–orbit coupling, Ir's spin density can point many ways within each atom, and r²SCAN has no unique form for that. The run with it takes the locally collinear form, which follows the spin's direction at each point. The gap and Ir's spin can depend strongly on that choice, and on the code. The projected form, which is the DFT code's default and takes only the spin along one axis, tends to give narrower gaps, and the multicollinear form wider ones. None is known to be the most accurate.", "The integral of the spin density's size, whatever its direction, is 1.02 μB per formula unit with the coupling and 1.17 without it."]}}